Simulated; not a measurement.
{"formula": "CuZn2InS4", "space_group": "I-42m", "property": "surface energy and band edges", "of": {"face": "(1 1 0)", "terminations": ["CuInS2, with S at 1.82 Å beneath it as cut", "S, with 2 Zn at 0.11 Å beneath it as cut"]}, "method": {"name": "r²SCAN on a slab, with HSE06 for the band edges that are marked so", "program": "dft", "known_error": "In our tests on ten faces, ionisation energies were on average 0.4 eV off in HSE06 and 0.8 in r²SCAN, and up to 1.1 and 1.7 too low (MgO), and seven faces' affinities 0.3 and 0.4 eV off on average, and up to 0.9 and 1.2; the surface energy is untested."}, "notes": ["The band edges are the crystal's own, and leave out the face's states in the gap, which either side may hold.", "The cut breaks 4.7 Zn–S (2.34 Å), 2.4 Cu–S (2.30 Å) and 2.4 In–S (2.48 Å) bonds per nm², for the two new faces together.", "The slab's two sides differ, so its energy and stress are their means, and any pair of numbers is in the order of the terminations.", "The slab is bare and stoichiometric. A learned potential (PET-OMat) chose its cut and starting positions, from which r²SCAN relaxed it, with its middle held. A reconstruction may have been missed.", "The remaining notes are on the crystal's structure and ground state.", "r²SCAN puts Cu's and Ag's filled d levels too high, so such a compound's gap is typically 0.6 to 1.1 eV too narrow, and can close."], "values": {"mean_surface_energy_J_per_m2": 0.54, "ionisation_energy_eV": [5.35, 5.59], "electron_affinity_eV": [4.16, 4.39], "ionisation_energy_hse06_eV": [5.97, 6.23], "electron_affinity_hse06_eV": [3.92, 4.19], "filled_surface_states_above_valence_top_eV": 0.14, "mean_tensile_surface_stress_averaged_over_directions_N_per_m": 0.1, "outer_atoms_move_out_from_slab_middle_A": [{"Cu": -0.54, "In": -0.43, "S": 0.1}, {"S": 0.01}]}, "structure": {"cell": {"a": 5.454, "c": 10.958}, "sites": [["Cu", "2a", 0, 0, 0], ["Zn", "4d", 0, 0.5, 0.25], ["In", "2b", 0, 0, 0.5], ["S", "8i", 0.2362, 0.2362, 0.1286]], "relaxed_in": "r²SCAN", "starting_structure": "a calculated one from the Materials Project", "slab": {"atoms": 40, "thickness_A": 19.3, "surface_cell": {"a": 6.7, "b": 6.7, "gamma": 109.7}}}, "ground_state": {"method": "r²SCAN", "program": "dft", "energy_above_hull_meV_per_atom": 5, "magnetic_order": "none"}, "run_times": {"this_property": ["The learned potential PET-OMat, first guess at the structure, which DFT may not use (8 atoms): 14 s on 4 vCPUs (AMD EPYC).", "The learned potential PET-OMat, screening and relaxations of candidate slabs, 3 runs (at most 128 atoms): from 56 s (1 face) to 9.2 min (13 faces) on 16 vCPUs, summing to 11 min.", "r²SCAN single point, 4 runs (cell with vacuum): from 17 s (40 atoms, 9 k-points) to 53 s (80 atoms, 8 k-points) on 16 vCPUs (AMD EPYC), summing to 1.9 min.", "r²SCAN single point, 9 runs: from 5 s (8 atoms, 63 k-points) to 49 s (24 atoms, 9 k-points, cell with vacuum) on 4 vCPUs, summing to 3.6 min.", "r²SCAN relaxation in a fixed cell (24 atoms, 9 k-points, cell with vacuum, 4 steps): 29 s on 4 vCPUs (AMD EPYC 9R45).", "r²SCAN relaxation in a fixed cell, 5 runs (cell with vacuum): from 12 s (24 atoms, 9 k-points, 4 steps) to 54 s (80 atoms, 6 k-points, 4 steps) on 16 vCPUs (AMD EPYC), summing to 2.3 min.", "r²SCAN single point with band energies, 3 runs (cell with vacuum): from 28 s (40 atoms, 9 k-points, bands at 13 k-points) to 2.4 min (80 atoms, 8 k-points, bands at 18 k-points) on 16 vCPUs (AMD EPYC), summing to 3.5 min.", "r²SCAN single point with band energies, 2 runs (8 atoms, bands at 1 k-point): 9 s (5×5×5 k-mesh) and 9 s (75 k-points) on 4 vCPUs (AMD EPYC).", "HSE06 single point (8 atoms, 5×5×5 k-mesh): 31 s on 16 vCPUs (Intel Xeon).", "HSE06 single point, 3 runs (cell with vacuum): from 2.7 min (24 atoms, 4 k-points) to 11 min (48 atoms, 3 k-points) on 16 vCPUs (AMD EPYC), summing to 17 min.", "Together these used 10 vCPU-hours.", "These runs were for 3 cuts of its faces together."]}}